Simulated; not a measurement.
{"formula": "KZn4(BO3)3", "space_group": "P2/c", "property": "relaxed structure and ground state", "method": {"name": "r²SCAN+D3", "program": "dft", "in_general": "The crystal is relaxed with density functional theory in a plane-wave PAW code, using r²SCAN+D3, with spin. That is r²SCAN, a meta-GGA functional, with the D3(BJ) correction for dispersion forces. DFT starts from a learned potential's guess (PET-MAD or PET-OMat) where that lies near the starting structure, and from the starting structure too where the guess goes far. A few collinear magnetic orders are tried wherever a moment survives, and the relaxation keeps the starting symmetry unless such an order lowers it. All this is at 0 K, for perfectly ordered crystals, without zero-point energy, spin–orbit coupling or a Hubbard U. D3 adds an attraction between pairs of atoms, whose strength goes by their elements and their numbers of neighbours. It is used with Becke–Johnson damping and without its three-body term. D4 has one, but its pair terms differ too, since they depend on charges and have other fitted numbers. In the binding between layers, chains or molecules, that difference outweighed the triples in about half of 38 crystals that we compared. For some elements the pairs' strength can change abruptly with the number of neighbours, which put steps of up to 75 meV per atom in the energies of their measured crystals as we scaled the cells. Such steps turned up with Cr, Mn, Fe, Co, Ni, Ge, Mo, Tc, Ru, Pd, In, Sn, W, Re, Tl and Pb, though seldom with some of them."}, "structure": {"cell": {"a": 6.831, "b": 4.979, "c": 12.38, "beta": 91.96}, "sites": [["K", "2e", 0, 0.2079, 0.25], ["Zn", "4g", 0.2061, 0.3348, 0.5616], ["Zn", "4g", 0.4885, 0.1559, 0.1227], ["B", "2f", 0.5, 0.6607, 0.25], ["B", "4g", 0.188, 0.1555, 0.9486], ["O", "2f", 0.5, 0.3841, 0.25], ["O", "4g", 0.045, 0.2604, 0.8846], ["O", "4g", 0.2536, 0.1082, 0.4334], ["O", "4g", 0.2747, 0.2972, 0.0342], ["O", "4g", 0.4049, 0.2015, 0.668]], "relaxed_in": "r²SCAN+D3", "starting_structure": "a measured one from the Crystallography Open Database", "before_relaxation": {"space_group": "P2/c", "cell": {"a": 6.882, "b": 4.994, "c": 12.575, "beta": 92.95}, "sites": [["K", "2e", 0, 0.2044, 0.25], ["Zn", "4g", 0.2083, 0.3351, 0.5602], ["Zn", "4g", 0.4894, 0.1532, 0.1239], ["B", "2f", 0.5, 0.6592, 0.25], ["B", "4g", 0.1901, 0.1554, 0.9513], ["O", "2f", 0.5, 0.3815, 0.25], ["O", "4g", 0.0417, 0.2567, 0.8897], ["O", "4g", 0.2575, 0.1056, 0.4347], ["O", "4g", 0.2755, 0.2961, 0.035], ["O", "4g", 0.4067, 0.204, 0.668]]}}, "values": {"volume_Å3_per_atom": 12.38, "density_g_per_cm3": 3.76, "formation_energy_eV_per_atom": -2.134, "band_gap_eV": 3.44, "least_direct_gap_eV": 3.46, "magnetic_order": "none"}, "measured": ["Measured at an unlisted temperature: a = 6.882 Å, b = 4.994 Å, c = 12.575 Å and β = 92.95° (Chen et al., Solid State Sciences, 2004; COD 1510922). The relaxed volume is 2.5% smaller. In the measured cell, the relaxed fractional coordinates put every atom within 0.08 Å of its measured place."], "notes_on_the_results": {"notes": ["Relaxed KZn₄(BO₃)₃: space group P2/c, 34 atoms in the primitive cell, 12.38 Å³ per atom, 3.76 g/cm³", "Neighbours: K has 12 O at 2.85 to 3.61 Å [2 more O at 4.19 Å]. Zn1 and Zn2 have 4 O at 1.90 to 1.98 Å [ZnO₄ tetrahedron, angles 102 to 122°]. B1 and B2 have 3 O at 1.34 to 1.40 Å. O1 has 1 B at 1.38 Å, 2 Zn at 1.94 Å and 2 K at 3.53 Å. O2 has 1 B at 1.34 Å, 1 Zn at 1.90 Å (B–O–Zn 121°) and 2 K at 2.88 and 3.14 Å. O3 has 1 B at 1.40 Å, 2 Zn at 1.93 and 1.98 Å and 1 K at 2.85 Å. O4 has 1 B at 1.39 Å, 2 Zn at 1.92 and 1.93 Å and 1 K at 3.35 Å. O5 has 1 B at 1.37 Å and 2 Zn at 1.96 and 1.97 Å. The shortest Zn–Zn distance is 3.15 Å, K–B 3.28 Å and K–Zn 3.58 Å.", "Formation energy: −2.134 eV per atom, from bcc K (space group Im-3m), hcp Zn (space group P6_3/mmc), α-rhombohedral B (space group R-3m) and O₂ molecules.", "Magnetism: no moments survive from a start with parallel spins.", "Band gap (r²SCAN+D3): 3.44 eV, indirect, from the zone-boundary point k = (0.5, 0.5, 0) to Γ. The least direct gap is 3.46 eV, at Γ. Here k is in the reciprocal axes of the conventional cell."]}, "run_times": {"this_calculation": ["The learned potential PET-MAD, first guess at the structure, which DFT may not use (34 atoms): 19 s on 4 vCPUs (Intel Xeon).", "r²SCAN+D3 single point, 2 runs (34 atoms): 7 s (24 k-points, spin-polarised) and 9 s (96 k-points) on 16 vCPUs (AMD EPYC).", "r²SCAN+D3 relaxation (34 atoms, 24 k-points, 6 steps): 8 s on 16 vCPUs (AMD EPYC).", "r²SCAN+D3 single point with band energies, 2 runs (34 atoms, 24 k-points): 6 s (bands at 20 k-points) and 13 s (bands at 77 k-points) on 16 vCPUs (AMD EPYC).", "s-dftd3, D3 dispersion energies at several volumes (34 atoms): 1 s on 4 vCPUs (Intel Xeon).", "Together these used 13 vCPU-minutes."]}}